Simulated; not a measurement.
{"property": "core-level binding energies and their shifts (XPS)", "surface": "bare cubic TaN(100), distorted", "species": "SiHCl3 (trichlorosilane), adsorbed whole. 3 of its Cl are each bonded to 1 Ta of the surface; its Si is bonded to 1 Ta of the surface.", "series": ["Core levels after adsorption of the chlorosilanes on bare cubic TaN(100), distorted, changing the number of Cl"], "slab": "The slab was cut from the bulk crystal, with 3 atomic layers. The lowest is held at the bulk's places. The best arrangements from annealing with the learned potential PET-MAD-S were at most 0.01 eV lower in DFT. Here its cell has 48 Ta, 48 N, Si, H and 3 Cl in all, on 1.54 nm², which makes 0.65 of the added species per nm². Real cubic TaN has vacancies. This perfect, thin slab distorts, which lifts one top N in four and lowers the energy by about 0.17 eV for each top Ta. That pattern is this cell's, not a measured one, and an adsorbate can change it. The clean face is metastable, as a rearranged form of a slab of 64 atoms lies about 0.9 eV lower in r²SCAN+rVV10.", "definition": "A binding energy is the energy that takes one electron out of that atom's core shell, with the other electrons relaxed and the nuclei held, as in the main line of an X-ray photoelectron spectrum (XPS). It counts from the Fermi level. For a shift from a gas, the clean face's work function is added. A shift is this line less the other, so that a positive one is a higher binding energy. Its initial-state part is the change in the depth of the shell's Kohn–Sham level without a hole, and its final-state part is the rest, which is negative where the hole is better screened. Satellites, multiplets and vibrations are left out.", "method": "Plane-wave PAW DFT in VASP 6.6.1, in r²SCAN, RPBE and PBEsol, all on that one structure, with a cutoff of 450 eV, real-space projectors, Gaussian smearing of 0.15 eV, a Γ-centred 3×3 mesh, and the Coulomb kernel cut off across the vacuum. The PAW files are Ta_pv, N_GW, Si_GW, H and Cl_GW. Each energy is the difference of two self-consistent total energies, with and without the hole (ΔSCF). The hole is spherical and has no spin, and the rest of the core is frozen. The runs have no spin. The electron goes to the Fermi level. Our own classical correction, for a charge and its mirror image with the calculated dipole, takes out the repulsion of the hole's periodic images. Charges are Bader's, from critic2, and count the hole's own. They're only a rough guide to a shift, since a hole makes its atom's basin swell, and the border between two atoms of one element moves easily. So a species' gain of Bader electrons overstates what the hole draws from the slab, most of all where its atom is bonded to the surface. A bond here is a distance within about 0.4 Å of the sum of two covalent radii.", "scale": "The calculation gives only differences, so each functional is made to match one measured line of each element, which no shift depends on: Si 2p3/2 at 107.1 eV in SiH4 gas (our estimate from the 107.3 eV that Ozaki et al., 2016 give for Si 2p, which we take for the doublet's centre); Cl 2p3/2 at 207.39 eV in HCl gas (as given by Beach, 1985); Ta 4f7/2 at 21.6 eV from the Fermi level in tantalum (as given by the X-Ray Data Booklet); N 1s at 405.52 eV in NH3 gas (as given by Jana and Herbert, 2023).", "known_errors": "Our lab check was on faces of metals, clean and with atoms or small molecules. r²SCAN missed 19 measured shifts of the substrate's own top atoms by 0.07 eV on average, or 20% of their mean size (RPBE by 0.06 eV and PBEsol by 0.06 eV), and by 0.1 at most, and had the right sign in 15 of the 15 of 0.2 eV or more. It missed 34 binding energies by 0.20 eV on average, or 0.05% (RPBE by 0.26 eV and PBEsol by 0.27 eV), and by 0.7 at most. In a change of those from one species or surface to another it missed by 0.29 eV, or 23% of the changes' mean size. That met our own marks. It had no case like this one, with such a species on this sort of substrate, so these values' errors may be larger. The scale of Ta is set in a metallic crystal, and carries over to other materials less well. On such scales r²SCAN's binding energies of gases were off from measurements by -0.1 to +0.1 eV for Sn, -1.2 to -0.3 eV for Ti, -1.1 to -0.3 eV for Cr, +0.3 to +0.4 eV for Fe and +0.2 to +0.9 eV for Co (at most 0.3%), and no other element was tested. A distance between such a line and another element's has that error too, and shifts between like compounds should be surer. On the molecules by which we chose the PAW files, r²SCAN's shifts differed on average from those of all-electron PySCF, whose whole core relaxes, by 0.18 eV for Si (7%; 6 molecules; 0.11 eV in the final-state part alone), 0.09 eV for Cl (3%; 7 molecules; 0.03 eV in the final-state part alone), 0.19 eV for Ta (6%; 3 molecules; 0.07 eV in the final-state part alone) and 0.04 eV for N (1%; 8 molecules; 0.02 eV in the final-state part alone). In tests on Al, Cu or Ru, a line moved by 0.02 eV on average and 0.07 at most with the holes twice as far apart, at the same coverage (6 holes, in PBEsol); by 0.01 eV on average and 0.02 at most with a finer k-mesh (6 holes, in PBEsol); by 0.04 eV on average and 0.14 at most with a cutoff of 600 eV and exact projectors (6 holes, in r²SCAN). At the top of a tall species the holes' distance moved one by 0.11 eV. No thicker slab of a metal was tested. No shift of a surface species from a free molecule was checked against measurements, and such a one also has the error of the face's vacuum level. The lines are for this coverage, and include the field of the species in the other cells. In three PBEsol tests outside metals, a quarter of the coverage moved a line by 0.14 to 0.37 eV, or 14 to 27% of the species' change to the vacuum level. A line also depends on its structure: bonds 0.02 Å shorter moved one molecule's Hf 4f by 0.22 eV.", "doubts_on_the_structure": ["It counts as whole, but has 2 Si–Cl bonds stretched by over 18%, and so has gone part of the way to a reaction."], "substrate": {"about": "Its own lines are of a hole in a supercell of 128 atoms of the bulk crystal, at the slab's calculated lattice. The scales' crystals have lattices of their own, so even a pure metal's line can differ a little from the one that sets its scale.", "doubt": "Ta's levels in the clean slab's middle lie 0.8 eV higher than the bulk's, from the Fermi level in r²SCAN. So the slab is probably too thin, or too distorted, and its lines and shifts may be off by as much.", "binding_energy_eV": {"Ta 4f7/2": {"r²SCAN": 24.02, "RPBE": 23.92, "PBEsol": 23.89}, "N 1s": {"r²SCAN": 398.42, "RPBE": 398.45, "PBEsol": 398.64}}, "clean_face's_work_function_eV": {"r²SCAN": 3.28, "RPBE": 3.18, "PBEsol": 3.49}, "work_function_with_the_species_in_r²SCAN_eV": 3.87}, "lines": [{"line": "Si 2p3/2", "atom": "Si1", "which_is": "Si in SiHCl3, bonded to H and 3 Cl, and to Ta of the surface", "atoms_like_it_with_itself": 1, "bond_lengths_ang": {"H": [1.49], "Cl": [2.39, 2.41, 2.45], "surface Ta": [2.72]}, "height_over_the_clean_face's_outermost_heavy_atom_ang": 1.9, "binding_energy_eV": {"r²SCAN": 101.26, "RPBE": 101.22, "PBEsol": 101.25}, "shifts": [{"from": "free SiHCl3's Si bonded to H and 3 Cl", "eV": {"r²SCAN": -5.0, "RPBE": -4.92, "PBEsol": -4.64}, "initial-state_part_in_r²SCAN_eV": -1.76, "final-state_part_in_r²SCAN_eV": -3.24}], "in_r²SCAN": {"bader_charge_without_and_with_the_hole_e": [1.5, 0.74], "species'_gain_of_bader_electrons_with_the_hole": 1.02, "correction_for_the_hole's_images_already_included_eV": 0.0}}, {"line": "Cl 2p3/2", "atom": "Cl2", "which_is": "Cl in SiHCl3, bonded to Si, and to Ta of the surface", "atoms_like_it_with_itself": 3, "bond_lengths_ang": {"Si": [2.41], "surface Ta": [2.52]}, "height_over_the_clean_face's_outermost_heavy_atom_ang": 1.9, "binding_energy_eV": {"r²SCAN": 199.35, "RPBE": 199.34, "PBEsol": 199.32}, "shifts": [{"from": "free SiHCl3's Cl bonded to Si", "eV": {"r²SCAN": -3.97, "RPBE": -3.99, "PBEsol": -3.78}, "initial-state_part_in_r²SCAN_eV": -1.22, "final-state_part_in_r²SCAN_eV": -2.75}], "in_r²SCAN": {"bader_charge_without_and_with_the_hole_e": [-0.7, -0.06], "species'_gain_of_bader_electrons_with_the_hole": 0.5, "range_of_the_like_atoms'_initial-state_shifts_from_this_one_eV": [-0.08, 0.13], "correction_for_the_hole's_images_already_included_eV": -0.02}}, {"line": "Ta 4f7/2", "atom": "Ta3", "which_is": "surface Ta bonded to 5 N, and to Cl of the species", "atoms_like_it_with_itself": 3, "bond_lengths_ang": {"N": [2.17, 2.22, 2.23, 2.24, 2.29], "species Cl": [2.52]}, "height_over_the_clean_face's_outermost_heavy_atom_ang": -0.6, "binding_energy_eV": {"r²SCAN": 24.0, "RPBE": 23.85, "PBEsol": 23.82}, "shifts": [{"from": "the substrate's own line", "eV": {"r²SCAN": -0.02, "RPBE": -0.06, "PBEsol": -0.07}, "initial-state_part_in_r²SCAN_eV": -0.12, "final-state_part_in_r²SCAN_eV": 0.1}], "in_r²SCAN": {"bader_charge_without_and_with_the_hole_e": [1.91, 1.42], "range_of_the_like_atoms'_initial-state_shifts_from_this_one_eV": [-0.15, 0.06], "correction_for_the_hole's_images_already_included_eV": 0.0}}, {"line": "Ta 4f7/2", "atom": "Ta4", "which_is": "surface Ta bonded to 5 N, and to Si of the species", "atoms_like_it_with_itself": 1, "bond_lengths_ang": {"N": [2.14, 2.2, 2.2, 2.35, 2.44], "species Si": [2.72]}, "height_over_the_clean_face's_outermost_heavy_atom_ang": -0.5, "binding_energy_eV": {"r²SCAN": 23.72, "RPBE": 23.58, "PBEsol": 23.55}, "shifts": [{"from": "the substrate's own line", "eV": {"r²SCAN": -0.31, "RPBE": -0.33, "PBEsol": -0.34}, "initial-state_part_in_r²SCAN_eV": -0.38, "final-state_part_in_r²SCAN_eV": 0.07}], "in_r²SCAN": {"bader_charge_without_and_with_the_hole_e": [1.75, 1.23], "correction_for_the_hole's_images_already_included_eV": 0.0}}], "agreement_of_the_functionals": {"shifts_whose_sign_they_agree_on": 3, "shifts_whose_sign_they_disagree_on": 0, "other_shifts_within_0.1_eV_of_zero_in_one_or_more": 1, "their_mean_span": "0.16 eV, or 7% of the shifts' mean size"}, "clean_face's_top_atoms'_binding_energies_in_r²SCAN_eV": ["Ta bonded to 5 N, 0.7 Å deep: 23.85"], "structure": {"about": "In Å, with z along the outward normal. The atoms with lines are numbered, and the rest of the species and the slab's nearest atoms follow.", "cell_ang": [[12.409, 0.0, 0.0], [0.0, 12.409, 0.0], [0.0, 0.0, 19.0]], "atoms": ["Si1 0.00 0.00 0.00", "Cl2 1.44 1.93 0.00", "Ta3 -2.05 -1.22 -2.51", "Ta4 0.96 -0.93 -2.37", "H 0.05 -0.08 1.49", "Cl -1.68 1.70 0.03", "Cl -2.00 -1.42 -0.01", "N -0.63 0.50 -2.38", "N -3.59 -2.74 -2.39", "N -0.39 -2.67 -2.29", "N 2.73 0.39 -2.43", "N -2.00 -0.89 -4.73", "N -3.63 0.43 -2.46", "N 1.16 -1.24 -4.69", "N 2.66 -2.68 -2.42", "Ta 1.11 1.97 -2.50", "Ta -1.97 2.06 -2.50", "Ta -0.29 0.42 -4.49", "Ta -3.35 -2.61 -4.59", "Ta -0.59 -2.61 -4.55", "Ta 2.52 0.53 -4.61", "Ta -1.89 -4.30 -2.55", "Ta -3.74 0.45 -4.61", "N 2.65 3.59 -2.41", "Ta -5.27 -1.20 -2.55", "N -0.42 3.60 -2.29", "Ta 4.29 -1.23 -2.55", "Ta 0.96 -4.32 -2.54", "Ta 2.79 -2.66 -4.66", "N -3.57 3.59 -2.36"]}, "run_times": ["the ground state of a slab in VASP, in PBEsol and then RPBE and then r²SCAN (101 atoms): 2,311 s on 16 vCPUs (AMD EPYC).", "a core hole of a slab in VASP, in PBEsol and then RPBE and then r²SCAN, 4 runs (101 atoms): 1,586 to 3,413 s each on 16 vCPUs (AMD EPYC)."]}